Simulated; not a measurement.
{"formula": "Ba3Zn6Si4TeO20", "space_group": "C2/m", "property": "relaxed structure and formation energy", "method": {"name": "r²SCAN", "program": "dft", "known_error": "On oxides and halides in our tests, it missed measured formation enthalpies by 0.07 eV per atom and volumes by 1% on average. Its competing phases and elements may have used one too. Put on one zero, their energies agreed within 0.13 meV per atom in nine of ten, but about one magnetic run in fifty ended in another state."}, "notes": ["The values with spin–orbit coupling rest on a further run, with no atom moved. All the others leave it out.", "The hull is built from a list of measured and predicted phases of these elements, in the same method. Most of those were relaxed by a learned potential and then loosely by DFT, which in a few left the potential's cell as it was.", "A label such as Ba1 counts that element's sites, in the structure's order.", "Our list of phases has no other structure of this formula, so none was compared.", "The gap in r²SCAN is typically 20 to 30% too narrow, by our tests."], "caution": "Some of these results are doubtful; see the notes after them.", "structure": {"cell": {"a": 15.968, "b": 11.499, "c": 5.139, "beta": 107.24}, "sites": [["Ba", "2a", 0, 0, 0], ["Ba", "4i", 0.2873, 0, 0.2514], ["Zn", "4h", 0, 0.3444, 0.5], ["Zn", "8j", 0.1435, 0.2798, 0.1717], ["Si", "8j", 0.1498, 0.131, 0.6575], ["Te", "2b", 0, 0.5, 0], ["O", "4i", 0.1101, 0, 0.5346], ["O", "4i", 0.4298, 0, 0.633], ["O", "8j", 0.0707, 0.3818, 0.8931], ["O", "8j", 0.09, 0.2258, 0.4488], ["O", "8j", 0.141, 0.1362, 0.9639], ["O", "8j", 0.2493, 0.3657, 0.3406]], "relaxed_in": "r²SCAN", "before_relaxation": {"source": "a calculated one from the Materials Project", "space_group": "C2/m", "cell": {"a": 16.183, "b": 11.678, "c": 5.209, "beta": 107.34}, "sites": [["Ba", "2a", 0, 0, 0], ["Ba", "4i", 0.287, 0, 0.2525], ["Zn", "4h", 0, 0.3439, 0.5], ["Zn", "8j", 0.1437, 0.2795, 0.1724], ["Si", "8j", 0.15, 0.1306, 0.6583], ["Te", "2b", 0, 0.5, 0], ["O", "4i", 0.11, 0, 0.5364], ["O", "4i", 0.4299, 0, 0.633], ["O", "8j", 0.071, 0.382, 0.8929], ["O", "8j", 0.0903, 0.2248, 0.4493], ["O", "8j", 0.1413, 0.1359, 0.9639], ["O", "8j", 0.2496, 0.3664, 0.3414]]}}, "values": {"formation_energy_eV_per_atom": -2.45, "energy_above_hull_meV_per_atom": 0, "cohesive_energy_eV_per_atom": 5.18, "band_gap_eV": 3.47, "gap_is_direct": false, "least_direct_gap_eV": 3.57, "density_g_per_cm3": 5.03, "volume_Å3_per_atom": 13.25, "magnetic_order": "none", "formation_energy_with_spin_orbit_eV_per_atom": -2.448, "band_gap_with_spin_orbit_eV": 3.47, "least_direct_gap_with_spin_orbit_eV": 3.58, "dimensions_of_bonding": 3, "is_polar": false, "nearest_neighbours_Å": {"Si–O": 1.61, "Te–O": 1.89, "Zn–O": 1.93, "Ba–O": 2.53}, "neighbours": {"Ba1": "12 O (6 at 2.79, 2 at 3.36 and 4 at 3.49 Å)", "Ba2": "9 O (7 at 2.53 to 2.92 and 2 at 3.31 Å) [1 more O at 3.54 Å]", "Zn1": "6 O (4 at 2.05 and 2 at 2.32 Å) [ZnO₆ octahedron, uneven bonds, angles 74 to 102°]", "Zn2": "4 O at 1.93 to 1.97 Å [ZnO₄ tetrahedron, angles 101 to 123°]", "Si": "4 O at 1.61 to 1.68 Å [SiO₄ tetrahedron, angles 105 to 114°]", "Te": "6 O (2 at 1.89 and 4 at 1.95 Å) [TeO₆ octahedron, angles 87 to 93°]", "O1": "2 Si at 1.68 Å (127° apart) and 2 Ba at 2.79 and 3.36 Å", "O2": "1 Te at 1.89 Å, 2 Zn at 2.32 Å and 1 Ba at 2.53 Å", "O3": "2 Zn at 1.95 and 2.05 Å, 1 Te at 1.95 Å and 1 Ba at 2.92 Å", "O4": "1 Si at 1.63 Å, 2 Zn at 1.97 and 2.05 Å and 1 Ba at 3.49 Å", "O5": "1 Si at 1.62 Å, 1 Zn at 1.96 Å (Si–O–Zn 124°) and 2 Ba at 2.79 and 2.84 Å", "O6": "1 Si at 1.61 Å, 1 Zn at 1.93 Å (Si–O–Zn 139°) and 2 Ba at 2.80 and 3.31 Å"}, "shortest_distances_of_other_pairs_Å": {"Zn–Si": 3.0, "Si–Si": 3.01, "Zn–Zn": 3.31, "Ba–Si": 3.53, "Ba–Zn": 3.71}, "lowest_mixture_of_other_formulas": [{"formula": "Ba2ZnSi2O7", "space_group": "C2/c", "share_of_atoms": 0.353, "formation_energy_eV_per_atom": -2.999, "structure_is_from": "the Materials Project"}, {"formula": "BaZn2Si2O7", "space_group": "Cmcm", "share_of_atoms": 0.353, "formation_energy_eV_per_atom": -2.682, "structure_is_from": "the Materials Project"}, {"formula": "Zn3TeO6", "space_group": "C2/c", "share_of_atoms": 0.294, "formation_energy_eV_per_atom": -1.472, "structure_is_by_analogy": true}], "energy_above_that_mixture_meV_per_atom": -12}, "measured": ["Measured on Ba3Zn6(TeO6)(Si2O7)2 (monoclinic): band gap 4.4 eV.", "Measured on Ba3Zn6(TeO6)(Si2O7)2 (monoclinic): density 5.025 g/cm³ (X-ray)."], "notes_on_the_results": {"notes": ["A learned potential took the relaxation's first steps, and DFT finished it. Its relaxation looked for no distortion of lower symmetry, except any that an order of spins or orbitals brings. A separate calculation of its harmonic phonons, in the same method, gave an imaginary mode. That may mean that the crystal would distort at 0 K. These values are for the structure as given.", "Through its 12 O, Ba1 shares edges with 4 Ba, 4 Zn and 8 Si, and corners with 4 Zn. Through its 9 O, Ba2 shares edges with 3 Ba, 4 Zn, 2 Si and 1 Te, and corners with 4 Zn, 2 Si and 1 Te. Through its 6 O, Zn1 shares edges with 2 Ba, 1 Zn and 2 Te, and corners with 2 Ba, 4 Zn (Zn–O–Zn 111 to 129°) and 2 Si. Through its 4 O, Zn2 shares edges with 2 Ba, and corners with 2 Ba, 2 Zn (Zn–O–Zn 111 to 129°), 3 Si and 1 Te. Through its 4 O, Si shares edges with 3 Ba, and corners with 1 Ba, 4 Zn and 1 Si (Si–O–Si 127°). Through its 6 O, Te shares edges with 2 Ba and 4 Zn, and corners with 2 Ba and 4 Zn.", "The formation energy is relative to bcc Ba, hcp Zn, diamond Si, trigonal Te and O₂ molecules.", "The relaxed crystal is itself among the listed phases, one from the Materials Project, and the Materials Project or the COD lists a sample in its space group.", "No moments survive from a start with parallel spins.", "The band gap is indirect, from the zone-boundary point k = (0, 0, 0.5) to Γ. The least direct gap lies at Γ. Here k is in the reciprocal axes of the conventional cell."]}, "run_times": {"relaxation_and_ground_state": ["The learned potential PET-MAD, first guess at the structure, which DFT may not use (34 atoms): 11 s on 4 vCPUs (AMD EPYC).", "r²SCAN single point, 2 runs (34 atoms): 12 s (24 k-points, spin-polarised) and 19 s (96 k-points) on 16 vCPUs (AMD EPYC).", "r²SCAN single point (34 atoms, 12 k-points): 11 s on 4 vCPUs (AMD EPYC).", "r²SCAN relaxation (34 atoms, 24 k-points, 6 steps): 25 s on 16 vCPUs (Intel Xeon).", "r²SCAN single point with band energies, 3 runs (34 atoms, 24 k-points): from 10 s (bands at 15 k-points) to 24 s (bands at 76 k-points) on 16 vCPUs (AMD EPYC), summing to 47 s.", "r²SCAN+SOC single point with band energies (34 atoms, 12 k-points, bands at 11 k-points): 29 s on 16 vCPUs (Intel Xeon).", "Together these used 37 vCPU-minutes."]}}